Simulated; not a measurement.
{"capacitor": "A film of tetragonal (P4mm) PbTiO₃ (001), 17 cation planes thick, ending in PbO, at the polar bulk's lattice, between NbO₂-ended SrNbO₃(001) electrodes", "model": "It's a periodic stack at 0 K, which starts as one domain with abrupt, coherent interfaces, though the search may move their outermost anions. One slab of the electrode joins the film's top to the next image's bottom, which shorts the capacitor. The cell's area is 15.0 Å², each plane has 1 of the film's cations, and the electrodes are strained onto it. All but three planes at each face of the film move sideways as one, so in its middle the octahedra can't tilt, nor the film polarise in its plane. Each electrode is centred on the fourfold axis of a simple perovskite's cell, and the stack is held to whatever symmetry it has.", "method": "Plane-wave PAW DFT in VASP 6.6.1 at 520 eV, with 6 irreducible k-points, Gaussian smearing of 0.15 eV and no spin. For each face the learned potential PET-MAD proposed structures, from the registries that keep a simple perovskite's fourfold axis, at one orientation of the electrode. The whole stack's atoms and its third cell vector were then relaxed in r²SCAN+rVV10, with PET-MAD proposing the steps. Every other method is a single point on that structure. A barrier is the distance from the Fermi level to the film's band edge, extrapolated to its outermost cations along the straight line of the electrostatic potential at its middle's atoms, whose slope is the field. In a polar (001) fluorite that line is fitted with a tail from each face, which falls to 31% a plane, so its field is the one that the middle would have without the faces' distortions. r²SCAN+rVV10's edges are those of a crystal that repeats the film's middle, on a Γ-centred mesh and without spin–orbit coupling. Each other method's edges are those, moved by its difference from r²SCAN+rVV10 in the bulk. r²SCAN+rVV10, PBEsol, LDA and RPBE, whose gaps are too small, are each self-consistent in the whole stack. The values with HSE06's edges keep r²SCAN+rVV10's potential and Fermi level in the stack. HSE06's shift of the bulk's edges is calculated with the PAW file Pb_d, and everything else with Pb_d_GW. The polarisation is the Berry phase of the crystal that repeats the middle, and the displacement field adds the electrons' response to the film's field, by PBEsol's optical permittivity. A layer's offset is null where it lacks a fifth or more of the bulk's anions. A contact is a pair within 1.2 times the sum of its covalent radii, and isn't a bond where anions lie between two metals.", "known_errors": "These ideal interfaces miss our marks against measured ones, which are rough, oxidised and full of defects. Our 52 barriers with HSE06's edges are a mean of 0.6 eV (28%) off, counting three that we couldn't calculate as wholly wrong, and their changes between electrodes 0.47 eV (94%), with 71% of signs right. In GaN the Fermi level always came out too near the valence band, by up to 1.2 eV. In our own tests, HSE06 in the whole stack differed from its edges alone by a mean of 0.15 eV, and by up to 0.7 (25%). An electrode twice as thick moved two stacks' barriers by up to 0.07 eV (3%), and Quantum ESPRESSO matched VASP's PBEsol barriers to a mean of 0.01 eV (under 1%). The barriers' changes on switching also miss our mark. Eight are a mean of 0.7 eV (130%) from measured ones, which is worse than guessing no change. SrRuO₃'s screening length on BaTiO₃ is 2.1 and 3.4 times two measured ones. An electrode twice as thick moved two stacks' changes by 0.05 eV (14 and 10%). Faces of nearly the same energy can have very different barriers, and the search can miss a lower one. Between HfO₂, Hf₀.₅Zr₀.₅O₂ and ZrO₂ on one electrode, beyond the usual shift between those films, 30% of the barriers differed by over 0.25 eV (14% of their mean), and the worst by 2.5 eV, which can reverse the change on switching. So such a difference may come from the face that was found, and not from the film or electrode.", "numerical_checks": "The relaxation took 58 DFT points, and left a largest force of 0.002 eV/Å. A single point with spin ended with moments of up to 0.33 µB, on Ti, and an energy 0.058 eV a cell lower.", "doubts": ["Some of these results are doubtful; see the notes after them."], "the_film's_bulk": {"lattice": "stress-free", "atoms_in_its_cell": 5, "that_cell's_r²SCAN+rVV10_edges_A": [3.879, 3.879, 4.179], "angles_deg": [90.0, 90.0, 90.0], "gaps_eV": {"r²SCAN+rVV10": 2.04, "PBEsol": 1.7, "LDA": 1.64, "RPBE": 1.78, "TASK": 2.55, "HSE06": 2.94}, "the_polar_phase's_r²SCAN+rVV10_polarisation_across_the_film_uC_per_cm2": 91.8, "its_PBEsol_optical_permittivity": 6.77}, "the_electrodes": {"crystal": "cubic perovskite SrNbO₃", "face": "NbO₂-ended SrNbO₃(001)", "r²SCAN+rVV10_bulk_a_b_c_A": [4.026, 4.026, 4.026], "principal_strains_to_fit_the_film_percent": [-3.7, -3.7], "atomic_planes": 7, "atoms_in_its_first_plane": {"Nb": 1, "O": 2}}, "polarised_upwards": {"outcome": "Its middle is no longer one crystal: its layers differ, or its cells side by side do, as in domains. So no barrier or polarisation is given.", "between_the_outermost_cation_planes_A": 31.85, "r²SCAN+rVV10_cation_planes_from_the_bottom": {"height_A": [0.0, 1.89, 4.1, 5.99, 8.14, 10.01, 12.09, 13.97, 15.94, 17.9, 19.78, 21.84, 23.71, 25.86, 27.75, 29.96, 31.85], "cations'_offset_above_their_layer's_anions_A": [0.57, 0.35, 0.43, 0.29, 0.33, 0.2, 0.21, 0.07, 0.01, -0.06, -0.19, -0.19, -0.32, -0.29, -0.43, -0.35, -0.57], "that_offset_in_the_bulk_A": [0.47, 0.34, 0.47, 0.34, 0.47, 0.34, 0.47, 0.34, 0.47, 0.34, 0.47, 0.34, 0.47, 0.34, 0.47, 0.34, 0.47], "states_at_the_Fermi_level_per_eV_and_cation": [0.0074, 0.58, 0.0071, 0.62, 0.01, 1.0, 0.017, 1.7, 0.015, 1.7, 0.017, 1.1, 0.011, 0.62, 0.0071, 0.57, 0.0073], "cations'_mean_Bader_charge_e": [1.41, 2.24, 1.42, 2.25, 1.42, 2.24, 1.42, 2.22, 1.42, 2.21, 1.42, 2.24, 1.42, 2.25, 1.42, 2.24, 1.41]}, "r²SCAN+rVV10_interfaces": {"bottom": {"outermost_cations_to_the_electrode's_first_plane_A": 2.64, "that_plane's_buckling_A": 0.29, "outermost_non-metals'_heights_beyond_those_cations_A": {"O": [0.57]}, "contacts_from_the_film_to_the_electrode": [{"pair": "O–Nb", "per_nm2": 6.6, "shortest_and_mean_A": [1.87, 1.87]}, {"pair": "Pb–Nb", "per_nm2": 26.6, "shortest_and_mean_A": [3.67, 3.67]}], "Bader_charge_of_the_electrode's_nearer_half_e_per_nm2": 2.92, "outermost_non-metals'_mean_Bader_charges_e": {"O": -1.23}, "search": "Of 2 structures relaxed on PET-MAD, no other was distinct and low enough to try in DFT."}, "top": {"outermost_cations_to_the_electrode's_first_plane_A": 2.63, "that_plane's_buckling_A": 0.29, "outermost_non-metals'_heights_beyond_those_cations_A": {"O": [0.57]}, "contacts_from_the_film_to_the_electrode": [{"pair": "O–Nb", "per_nm2": 6.6, "shortest_and_mean_A": [1.87, 1.87]}, {"pair": "Pb–Nb", "per_nm2": 26.6, "shortest_and_mean_A": [3.67, 3.67]}], "the_film_is_reconstructed_here": "Its atoms under the outermost cations lie up to 1.0 Å from the bulk's sites.", "Bader_charge_of_the_electrode's_nearer_half_e_per_nm2": 2.93, "outermost_non-metals'_mean_Bader_charges_e": {"O": -1.23}, "search": "Of 2 structures relaxed on PET-MAD, no other was distinct and low enough to try in DFT."}}, "r²SCAN+rVV10_structure": {"formula": "Pb9O36Ti8Nb4Sr3", "cell_A": [[3.879, 0.0, 0.0], [0.0, 3.879, 0.0], [0.0, 0.0, 49.282]], "atoms_x_y_z_A": "O 0.00 1.94 -6.70; O 1.94 0.00 -6.70; Nb 1.94 1.94 -6.66; O 1.94 1.94 -4.64; Sr 0.00 0.00 -4.53; O 0.00 1.94 -2.73; O 1.94 0.00 -2.73; Nb 1.94 1.94 -2.44; O 1.94 1.94 -0.57; Pb 0.00 0.00 0.00; O 1.94 0.00 1.53; O 0.00 1.94 1.53; Ti 1.94 1.94 1.89; O 1.94 1.94 3.67; Pb 0.00 0.00 4.10; O 1.94 0.00 5.70; O 0.00 1.94 5.70; Ti 1.94 1.94 5.99; O 1.94 1.94 7.81; Pb 0.00 0.00 8.14; O 1.94 0.00 9.82; O 0.00 1.94 9.82; Ti 1.94 1.94 10.01; O 1.94 1.94 11.88; Pb 0.00 0.00 12.09; O 1.94 0.00 13.90; O 0.00 1.94 13.90; Ti 1.94 1.94 13.97; O 1.94 1.94 15.93; Pb 0.00 0.00 15.94; Ti 1.94 1.94 17.90; O 1.94 0.00 17.96; O 0.00 1.94 17.96; Pb 0.00 0.00 19.78; O 1.94 1.94 19.97; Ti 1.94 1.94 21.84; O 1.94 0.00 22.03; O 0.00 1.94 22.03; Pb 0.00 0.00 23.71; O 1.94 1.94 24.04; Ti 1.94 1.94 25.86; O 1.94 0.00 26.14; O 0.00 1.94 26.14; Pb 0.00 0.00 27.75; O 1.94 1.94 28.18; Ti 1.94 1.94 29.96; O 1.94 0.00 30.31; O 0.00 1.94 30.31; Pb 0.00 0.00 31.85; O 1.94 1.94 32.41; Nb 1.94 1.94 34.29; O 0.00 1.94 34.58; O 1.94 0.00 34.58; Sr 0.00 0.00 36.37; O 1.94 1.94 36.49; Nb 1.94 1.94 38.51; O 0.00 1.94 38.54; O 1.94 0.00 38.54; Sr 0.00 0.00 40.56; O 1.94 1.94 40.56"}}, "notes_on_the_results": {"doubts": ["In this stack, the film didn't keep its starting state throughout. Its middle is no longer one crystal: its layers differ, or its cells side by side do, as in domains. So no barrier or polarisation is given."]}, "run_times": ["r²SCAN+rVV10 relaxation of the film's bulk crystal in VASP (5 atoms): 538 s on 32 vCPUs (AMD EPYC).", "r²SCAN+rVV10, PBEsol, LDA, RPBE, TASK band edges of the film's bulk crystal in VASP (5 atoms): 48 s on 32 vCPUs (AMD EPYC).", "r²SCAN+rVV10, HSE06 band edges of the film's bulk crystal in VASP (5 atoms): 689 s on 32 vCPUs (AMD EPYC).", "r²SCAN+rVV10 Berry phases and PBEsol optical permittivity of the film's bulk crystal in VASP (5 atoms): 880 s on 32 vCPUs (AMD EPYC).", "r²SCAN+rVV10 relaxation of an electrode's bulk crystal in VASP (5 atoms): 493 s on 16 vCPUs (AMD EPYC).", "search for an interface's structure with the learned potential PET-MAD, 2 runs (35 atoms): 31 to 54 s each on 8 vCPUs (AMD EPYC).", "first relaxation of a capacitor with the learned potential PET-MAD (60 atoms): 33 s on 8 vCPUs (AMD EPYC).", "r²SCAN+rVV10 relaxation of a capacitor in VASP, with steps from PET-MAD, 6 runs (60 atoms): 748 to 3,134 s each on 32 vCPUs (AMD EPYC).", "r²SCAN+rVV10 single point of a capacitor in VASP, with Bader charges by critic2, 3 runs (60 atoms): 417 to 664 s each on 32 vCPUs (AMD EPYC, Intel Xeon).", "PBEsol, LDA, RPBE single points of a capacitor in VASP (60 atoms): 475 s on 32 vCPUs (Intel Xeon).", "PBEsol single point of a capacitor in VASP (60 atoms): 458 s on 32 vCPUs (Intel Xeon).", "r²SCAN+rVV10 single point of a capacitor with spin in VASP (60 atoms): 1,086 s on 32 vCPUs (AMD EPYC).", "TASK single point of a capacitor in VASP (60 atoms): 335 s on 32 vCPUs (AMD EPYC).", "r²SCAN+rVV10 band edges and Berry phase of a crystal that repeats the film's middle in VASP (5 atoms): 134 s on 32 vCPUs (AMD EPYC)."]}